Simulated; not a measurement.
{"formula": "HoRh2Ge2", "space_group": "I4/mmm", "property": "orbital make-up of the electronic states", "method": {"name": "r²SCAN, with Löwdin's projections of the states", "program": "our DFT code", "known_error": "In our tests on 61 crystals, our DFT code and VASP agreed within 0.05 eV on a centre and 1 point on a share nine times in ten, but another choice of orbitals often changes a share by 10 to 60% of itself, and typically moves a centre by 0.1 eV, or by 0.3 for an early metal's d and 0.7 for a metal's p."}, "notes": ["Our DFT code projects the states on free atoms' orbitals, made orthogonal by Löwdin's method, and our own script averages over energy, so counts and shares are approximate.", "A shell's centre is the mean energy of the middle 80% of its filled states, over all its element's atoms, and its marks are the means around their 10% and 90% points. Its count includes its share of the bonds, so a formally empty shell has one too.", "Energies are from the Fermi level, and states are counted down to −12 eV, or −17 for Ho 5d, Ge 4s and Ge 4p. A shell may have gaps between its marks, so its centre is a mean and needn't be a level. Weight in a distant band can pull a mark far out, and the centre too.", "Densities of states are of both spins, and are converged to about 5%, except beside narrow peaks and in dips. Those at the Fermi level are averaged over about 0.1 eV, so beside a steep edge they take in its tail.", "The rest of the states lies in shells that aren't named, such as most elements' outer s, or in no orbital, as between the atoms. Most metals' empty p shells aren't projected on, so their neighbours' counts and shares take in part of that weight.", "The d shell of Ho is wide enough to take in part of the neighbours' states, so its weight in the filled states and at the Fermi level can be too high.", "The remaining notes are on the crystal's structure and ground state.", "Ho is calculated as trivalent, with its 4f electrons held in the core, so their moment and levels are left out. Its PAW file is pslibrary's, regenerated with an added f projector that was set by agreement with VASP."], "structure": {"cell": {"a": 4.097, "c": 10.261}, "sites": [["Ho", "2a", 0, 0, 0], ["Rh", "4d", 0, 0.5, 0.25], ["Ge", "4e", 0, 0, 0.3786]], "relaxed_in": "r²SCAN", "starting_structure": "a calculated one from the Materials Project"}, "values": {"filled_shells": {"Ho 5d": {"electrons_per_atom": 2.0, "centre_eV": -2.97, "lower_mark_eV": -8.4, "upper_mark_eV": -0.4}, "Rh 4d": {"electrons_per_atom": 8.4, "centre_eV": -3.19, "lower_mark_eV": -5.3, "upper_mark_eV": -1.5}, "Ge 4s": {"electrons_per_atom": 1.3, "centre_eV": -9.79, "lower_mark_eV": -11.3, "upper_mark_eV": -4.9}, "Ge 4p": {"electrons_per_atom": 2.8, "centre_eV": -4.06, "lower_mark_eV": -6.7, "upper_mark_eV": -1.3}}, "states_at_the_fermi_level_per_eV_per_atom": 0.47, "mean_states_per_eV_per_atom_in_ranges_from_the_fermi_level": {"−1.5 to 0 eV": 0.44, "−0.3 to 0 eV": 0.37, "0 to 0.3 eV": 0.5, "0 to 1.5 eV": 0.5}, "shares_at_the_fermi_level_percent": {"Rh 4d": 42, "Ho 5d": 29, "Ge 4p": 21, "Ge 4s": 2, "the rest": 6}, "states_at_the_fermi_level_per_eV_per_atom_of_its_element": {"Ho 5d": 0.69, "Rh 4d": 0.49, "Ge 4s": 0.024, "Ge 4p": 0.25}}, "ground_state": {"method": "r²SCAN", "program": "our DFT code", "energy_above_hull_meV_per_atom": 0, "magnetic_order_without_4f_moments": "none"}, "notes_on_the_results": {"notes": ["Within 1.5 eV of the Fermi level the density of states, per eV and atom and averaged over about 0.1 eV, is highest (0.75) at −1.40 eV. Within 1.5 eV of the Fermi level it is lowest (0.33) at the upper end of that range."]}, "run_times": {"this_property": ["Our DFT code, r²SCAN single point with density of states (5 atoms, 9×9×9 k-mesh, 17×17×17 k-mesh for the density of states): 34 s on 4 vCPUs (AMD EPYC)."]}}